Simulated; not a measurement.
{"formula": "BaSbSe2F", "space_group": "P4/nmm", "property": "spin–orbit splittings at the band edges", "method": {"name": "r²SCAN with spin–orbit coupling", "program": "our DFT code", "known_error": "In our tests on 11 semiconductors with no atom heavier than tellurium, r²SCAN's split-off energies were typically 5% under the measured ones (in Carrier and Wei, arXiv:cond-mat/0403409), while its gaps are usually too narrow, and its spin splittings have had only one test against measurement (Sakano et al., arXiv:1205.3005)."}, "notes": ["The bands, and so the gap, were made self-consistent with spin–orbit coupling, with no atom moved.", "The crystal has an inversion, which with time reversal keeps every level twofold, so no band's spins are split.", "Coordinates of k are in the reciprocal axes of the conventional cell.", "The remaining notes are on the crystal's structure and ground state.", "The ground state's two gaps alone don't show whether spin–orbit coupling has inverted the bands."], "caution": "Some of these results are doubtful; see the notes after them.", "values": {"r²SCAN_gap_without_the_coupling_eV": 0.17, "r²SCAN_gap_with_the_coupling_eV": 0.07, "valence_top_at": "near k = (0.48, 0, 0)", "conduction_bottom_at": "near k = (0.48, 0, 0)", "valence_spin_splitting_meV": 0, "valence_spin_splitting_coefficient_α_eV_Å": 0, "conduction_spin_splitting_meV": 0, "conduction_spin_splitting_coefficient_α_eV_Å": 0}, "structure": {"origin_choice": 2, "cell": {"a": 4.2, "c": 14.651}, "sites": [["Ba", "2c", 0.25, 0.25, 0.1075], ["Sb", "2c", 0.25, 0.25, 0.6253], ["Se", "2c", 0.25, 0.25, 0.3915], ["Se", "2c", 0.25, 0.25, 0.797], ["F", "2a", 0.75, 0.25, 0]], "relaxed_in": "r²SCAN+rVV10", "starting_structure": "a calculated one from the Open Quantum Materials Database"}, "ground_state": {"method": "r²SCAN+rVV10", "program": "our DFT code", "energy_above_hull_meV_per_atom": 53, "magnetic_order": "none"}, "repeats": [{"of": "a study of the band edges with spin–orbit coupling", "report": ["VASP calculated the crystal again in r²SCAN with spin–orbit coupling, self-consistently and with no atom moved. VASP's levels were taken at the k-points of our DFT code's edges. The bands without the coupling are our DFT code's.", "Band gap with the coupling: 0.08 eV, direct, at a point near k = (0.48, 0, 0). Here k is in the reciprocal axes of the conventional cell.", "Without the coupling, neither edge is a threefold level that lies clear of the other bands, so no split-off energy is given.", "The crystal has an inversion, which with time reversal keeps every level twofold, so no band's spins are split."]}], "notes_on_the_results": {"notes": ["In so narrow a gap the coupling may have inverted the bands, which this calculation doesn't check.", "Without the coupling, neither edge is a threefold level that lies clear of the other bands, so no split-off energy is given.", "The remaining notes are on the crystal's structure and ground state.", "The crystal lies 53 meV per atom above another structure of this formula, a measured one (COD 1101163) in space group P-1.", "In r²SCAN+rVV10, a gap as narrow as this crystal's is often half the real one, or less."]}, "run_times": {"this_property": ["Our DFT code, r²SCAN single point, 2 runs (10 atoms): 5 s (32 k-points) and 11 s (243 k-points) on 4 vCPUs (AMD EPYC).", "Our DFT code, r²SCAN single point with band energies (10 atoms, 128 k-points, bands at 79 k-points): 11 s on 16 vCPUs (AMD EPYC).", "Our DFT code, r²SCAN single point with band energies, 5 runs (10 atoms, 128 k-points): from 13 s (bands at 14 k-points) to 20 s (bands at 37 k-points) on 4 vCPUs (AMD EPYC), summing to 90 s.", "Our DFT code, r²SCAN+SOC single point with band energies (10 atoms, 64 k-points, with a search for the band edges over many further k-points): 24 s on 16 vCPUs (AMD EPYC).", "Together these used 16 vCPU-minutes."]}}